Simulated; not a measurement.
{"formula": "Eu", "space_group": "Im-3m", "property": "the elastic constants, and the bulk, shear and Young's moduli", "method": {"name": "small strains, starting from the crystal as relaxed in rVV10", "program": "VASP 6.6.1", "run_in": "rVV10", "as_run": ["VASP strained the relaxed crystal, in rVV10."], "in_general": "The cell is strained slightly along each independent direction, its atoms are relaxed, and the elastic constants are read from the stresses, in the ground state's own method and magnetic order. The moduli are Hill's means for a dense polycrystal at 0 K. They say how a perfect crystal gives at first, and nothing of when it yields or breaks. Our DFT code, VASP or ABINIT gives the forces and stresses, and our own scripts fit the constants to them. Outside our DFT code they also relax the atoms, and they correct VASP's stress for its cutoff."}, "notes": ["VASP strained the relaxed crystal, in rVV10."], "caution": "Some of these results are doubtful; see the notes after them.", "structure": {"cell": {"a": 4.273}, "sites": [["Eu", "2a", 0, 0, 0]], "relaxed_in": "rVV10", "starting_structure": "a measured one from the Crystallography Open Database"}, "values": {"bulk_modulus_in_GPa": 19, "shear_modulus_in_GPa": 10, "Young's_modulus_in_GPa": 26}, "notes_on_the_results": {"notes": ["Elastic constants in GPa (atoms relaxed under strains of about 2%, averaged over magnetic domains): C₁₁ = 23.5, C₁₂ = 16.4, C₄₄ = 20.7.", "A polycrystal, by Hill's mean: bulk modulus 18.8 GPa, shear modulus 10.5 GPa, Young's modulus 26.5 GPa, Poisson's ratio 0.26. The crystal is so anisotropic that the mean is only a rough guide, since Reuss's and Voigt's bounds put the shear modulus between 7.1 and 13.8 GPa."]}, "run_times": {"this_calculation": ["The learned potential PET-OMat, finite-difference Hessian to precondition DFT's relaxation, 7 runs (4 atoms): 9 to 10 s each on 4 vCPUs (AMD EPYC), summing to 65 s.", "VASP, rVV10 relaxation in a fixed cell for the elastic constants, 7 runs (4 atoms, 2,400 k-points, spin-polarised): from 29 min (2 steps) to 2.1 h (3 steps) on 16 vCPUs (Intel Xeon), summing to 9.3 h.", "Together these used 148 vCPU-hours."]}}